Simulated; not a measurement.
{"formula": "Fe", "space_group": "Im-3m", "property": "sound speeds, the Debye temperature, and rough estimates of the thermal conductivity", "method": {"name": "Christoffel's equation for sound, starting from the crystal as relaxed in r²SCAN", "program": "dft", "run_in": "r²SCAN", "by_quantity": ["Debye temperature, longitudinal speed of sound, transverse speed of sound: r²SCAN, from the elastic constants"], "in_general": "The elastic constants, from strained cells in the ground state's own method, give the speeds and the Debye temperature. Cahill's model gives the conductivity of a glass, and Slack's formula a rough one for the crystal, with no scattering calculated and the anharmonicity guessed from Poisson's ratio. In our test on 51 measured crystals, with r²SCAN's elastic constants, Slack's was typically off by a factor of 2.6, either way. The ground state's own program gives the stresses. Our own scripts fit the elastic constants to them, and apply the published formulas."}, "structure": {"cell": {"a": 2.866}, "sites": [["Fe", "2a", 0, 0, 0]], "relaxed_in": "r²SCAN", "starting_structure": "a measured one from the Crystallography Open Database"}, "values": {"longitudinal_sound_speed_of_a_polycrystal_in_km/s": 5.81, "shear_sound_speed_of_a_polycrystal_in_km/s": 2.91, "Debye_mean_of_the_sound_speeds_in_km/s": 3.21, "highest_sound_speed_in_any_direction_in_km/s": 6.27, "lowest_sound_speed_in_any_direction_in_km/s": 2.15, "acoustic_impedance_of_a_polycrystal_in_MRayl": 45.7, "Debye_temperature_from_the_elastic_constants_in_K": 420, "least_lattice_thermal_conductivity_at_300_K_by_Cahill's_model_in_W/(m_K)": 1.07, "lattice_thermal_conductivity_at_300_K_by_Slack's_formula_in_W/(m_K)": null}, "notes_on_the_results": {"notes": ["Sound, from the elastic constants by the DFT code's r²SCAN: in a polycrystal 5.81 km/s lengthwise and 2.91 in shear, from a bulk modulus of 177 GPa, a shear modulus of 66.5 GPa and a density of 7.88 g/cm³. Its acoustic impedance is 45.7 MRayl.", "The three waves' speeds in km/s are 5.35, 3.56 and 3.56 along a. Over all directions they range from 2.15 to 6.27.", "Debye temperature: 420 K, from a mean speed of 3.21 km/s, which is over the single crystal's directions and weights the slowest waves most.", "Cahill's model gives 1.07 W/(m K) at 300 K for the conductivity that its lattice would have as a glass, which is roughly the least that it could have.", "In r²SCAN it is a metal, whose electrons carry and scatter heat, so Slack's estimate is left out."]}, "run_times": {"this_calculation": ["r²SCAN relaxation in a fixed cell for the elastic constants, 2 runs (1 atom, 33×33×33 k-mesh, spin-polarised, 1 step): 17 to 25 s each on 16 vCPUs (AMD EPYC).", "r²SCAN relaxation in a fixed cell for the elastic constants (1 atom, 33×33×33 k-mesh, spin-polarised, 1 step): 16 s on 4 vCPUs (AMD EPYC).", "Together these used 12 vCPU-minutes."]}}